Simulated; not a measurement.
{"formula": "LiV3O8", "space_group": "P2_1/m", "property": "infrared spectrum", "method": {"name": "r²SCAN, from the harmonic vibrations at Γ and the Born charges", "program": "dft", "known_error": "In our tests of r²SCAN on 200 measured infrared and Raman lines of 41 crystals, half of the frequencies were within 1.6% and nine in ten within 7%, soft ones worst, but no intensity was compared with a measurement."}, "notes": ["By symmetry, the optical modes are 24Ag + 12Bg, seen in Raman spectra alone; and 11Au + 22Bu, seen in infrared spectra alone.", "Only a few kinds of bond are examined in naming a mode's motion, so it may also stretch others.", "The lines are at their harmonic, transverse frequencies, and a negative one is imaginary. Stability away from Γ wasn't calculated. Intensities are areas, averaged over directions and for a mole of the formula as it's written. A relative one has the largest as 100, and is null where symmetry forbids the line. Brackets give the direction of the field that is absorbed. Only the main shares of the kinetic energy are given.", "The remaining notes are on the crystal's structure and ground state.", "The gap in r²SCAN is typically 20 to 30% too narrow, by our tests."], "caution": "Some of these results are doubtful; see the notes after them.", "structure": {"cell": {"a": 6.687, "b": 3.547, "c": 11.736, "beta": 104.67}, "sites": [["Li", "2e", 0.1839, 0.25, 0.1818], ["V", "2e", 0.6964, 0.25, 0.0381], ["V", "2e", 0.7304, 0.25, 0.3069], ["V", "2e", 0.8691, 0.25, 0.5808], ["O", "2e", 0.0527, 0.25, 0.4286], ["O", "2e", 0.1809, 0.25, 0.6758], ["O", "2e", 0.3928, 0.25, 0.9589], ["O", "2e", 0.5043, 0.25, 0.22], ["O", "2e", 0.6695, 0.25, 0.4506], ["O", "2e", 0.7628, 0.25, 0.6884], ["O", "2e", 0.8224, 0.25, 0.938], ["O", "2e", 0.8738, 0.25, 0.1731]], "relaxed_in": "r²SCAN", "starting_structure": "a calculated one from the Materials Project"}, "values": {"infrared_active_lines": 33, "strongest_line_cm-1": 465, "its_intensity_km_per_mol": 3227, "total_intensity_km_per_mol": 16998, "highest_polar_longitudinal_frequency_cm-1": 1065, "lines": [{"frequency_cm-1": -7, "symmetry": "Bg", "relative_intensity": null, "raman_active": true, "kinetic_energy": "Li 96%"}, {"frequency_cm-1": 9, "symmetry": "Au (∥ b)", "relative_intensity": 3, "raman_active": false, "kinetic_energy": "Li 95%"}, {"frequency_cm-1": 67, "symmetry": "Bg", "relative_intensity": null, "raman_active": true, "kinetic_energy": "V 77%, O 21%"}, {"frequency_cm-1": 76, "symmetry": "Ag", "relative_intensity": null, "raman_active": true, "kinetic_energy": "O 57%, V 41%"}, {"frequency_cm-1": 79, "symmetry": "Au (∥ b)", "relative_intensity": 6, "raman_active": false, "kinetic_energy": "V 70%, O 30%"}, {"frequency_cm-1": 84, "symmetry": "Bu (⊥ b)", "relative_intensity": 0, "raman_active": false, "kinetic_energy": "V 51%, O 49%"}, {"frequency_cm-1": 103, "symmetry": "Au (∥ b)", "relative_intensity": 9, "raman_active": false, "kinetic_energy": "V 70%, O 29%"}, {"frequency_cm-1": 120, "symmetry": "Ag", "relative_intensity": null, "raman_active": true, "kinetic_energy": "V 63%, O 29%"}, {"frequency_cm-1": 143, "symmetry": "Bg", "relative_intensity": null, "raman_active": true, "kinetic_energy": "V 73%, O 26%"}, {"frequency_cm-1": 148, "symmetry": "Bu (⊥ b)", "relative_intensity": 2, "raman_active": false, "kinetic_energy": "O 49%, V 48%"}, {"frequency_cm-1": 152, "symmetry": "Ag", "relative_intensity": null, "raman_active": true, "kinetic_energy": "V 51%, O 47%"}, {"frequency_cm-1": 174, "symmetry": "Bg", "relative_intensity": null, "raman_active": true, "kinetic_energy": "V 64%, O 35%"}, {"frequency_cm-1": 189, "symmetry": "Ag", "relative_intensity": null, "raman_active": true, "kinetic_energy": "Li 66%, O 22%"}, {"frequency_cm-1": 190, "symmetry": "Bu (⊥ b)", "relative_intensity": 42, "raman_active": false, "kinetic_energy": "Li 51%, O 26%, V 23%"}, {"frequency_cm-1": 198, "symmetry": "Bu (⊥ b)", "relative_intensity": 4, "raman_active": false, "kinetic_energy": "O 41%, V 31%, Li 28%"}, {"frequency_cm-1": 216, "symmetry": "Au (∥ b)", "relative_intensity": 44, "raman_active": false, "kinetic_energy": "O 85%"}, {"frequency_cm-1": 216, "symmetry": "Bu (⊥ b)", "relative_intensity": 9, "raman_active": false, "kinetic_energy": "O 63%, V 26%"}, {"frequency_cm-1": 217, "symmetry": "Ag", "relative_intensity": null, "raman_active": true, "kinetic_energy": "O 53%, V 45%"}, {"frequency_cm-1": 223, "symmetry": "Ag", "relative_intensity": null, "raman_active": true, "kinetic_energy": "O 59%, V 41%"}, {"frequency_cm-1": 233, "symmetry": "Ag", "relative_intensity": null, "raman_active": true, "kinetic_energy": "O 67%, V 31%"}, {"frequency_cm-1": 244, "symmetry": "Bu (⊥ b)", "relative_intensity": 0, "raman_active": false, "kinetic_energy": "O 84%"}, {"frequency_cm-1": 247, "symmetry": "Bg", "relative_intensity": null, "raman_active": true, "kinetic_energy": "O 85%"}, {"frequency_cm-1": 250, "symmetry": "Bg", "relative_intensity": null, "raman_active": true, "kinetic_energy": "O 90%"}, {"frequency_cm-1": 253, "symmetry": "Au (∥ b)", "relative_intensity": 23, "raman_active": false, "kinetic_energy": "O 72%, V 27%"}, {"frequency_cm-1": 261, "symmetry": "Bu (⊥ b)", "relative_intensity": 0, "raman_active": false, "kinetic_energy": "O 65%, V 35%"}, {"frequency_cm-1": 263, "symmetry": "Au (∥ b)", "relative_intensity": 22, "raman_active": false, "kinetic_energy": "O 79%, V 21%"}, {"frequency_cm-1": 269, "symmetry": "Bg", "relative_intensity": null, "raman_active": true, "kinetic_energy": "O 79%, V 21%"}, {"frequency_cm-1": 272, "symmetry": "Ag", "relative_intensity": null, "raman_active": true, "kinetic_energy": "O 70%, V 28%"}, {"frequency_cm-1": 273, "symmetry": "Au (∥ b)", "relative_intensity": 1, "raman_active": false, "kinetic_energy": "O 87%"}, {"frequency_cm-1": 282, "symmetry": "Bu (⊥ b)", "relative_intensity": 5, "raman_active": false, "kinetic_energy": "O 71%, V 27%"}, {"frequency_cm-1": 286, "symmetry": "Ag", "relative_intensity": null, "raman_active": true, "kinetic_energy": "O 76%"}, {"frequency_cm-1": 289, "symmetry": "Bg", "relative_intensity": null, "raman_active": true, "kinetic_energy": "O 77%, V 22%"}, {"frequency_cm-1": 310, "symmetry": "Ag", "relative_intensity": null, "raman_active": true, "kinetic_energy": "O 73%"}, {"frequency_cm-1": 316, "symmetry": "Ag", "relative_intensity": null, "raman_active": true, "kinetic_energy": "O 71%, V 29%"}, {"frequency_cm-1": 319, "symmetry": "Bg", "relative_intensity": null, "raman_active": true, "kinetic_energy": "O 92%"}, {"frequency_cm-1": 320, "symmetry": "Au (∥ b)", "relative_intensity": 8, "raman_active": false, "kinetic_energy": "O 92%"}, {"frequency_cm-1": 321, "symmetry": "Bu (⊥ b)", "relative_intensity": 13, "raman_active": false, "kinetic_energy": "O 91%"}, {"frequency_cm-1": 326, "symmetry": "Bu (⊥ b)", "relative_intensity": 17, "raman_active": false, "kinetic_energy": "O 77%, V 19%"}, {"frequency_cm-1": 337, "symmetry": "Ag", "relative_intensity": null, "raman_active": true, "kinetic_energy": "O 49%, V 28%, Li 23%"}, {"frequency_cm-1": 346, "symmetry": "Bu (⊥ b)", "relative_intensity": 13, "raman_active": false, "kinetic_energy": "Li 85%"}, {"frequency_cm-1": 360, "symmetry": "Ag", "relative_intensity": null, "raman_active": true, "kinetic_energy": "O 45%, Li 45%"}, {"frequency_cm-1": 393, "symmetry": "Bu (⊥ b)", "relative_intensity": 3, "raman_active": false, "kinetic_energy": "O 86%"}, {"frequency_cm-1": 394, "symmetry": "Ag", "relative_intensity": null, "raman_active": true, "kinetic_energy": "O 75%"}, {"frequency_cm-1": 453, "symmetry": "Ag", "relative_intensity": null, "raman_active": true, "kinetic_energy": "O 88%"}, {"frequency_cm-1": 458, "symmetry": "Bu (⊥ b)", "relative_intensity": 3, "raman_active": false, "kinetic_energy": "O 94%"}, {"frequency_cm-1": 465, "symmetry": "Au (∥ b)", "relative_intensity": 100, "raman_active": false, "kinetic_energy": "O 94%", "motion": "stretches V–O"}, {"frequency_cm-1": 485, "symmetry": "Ag", "relative_intensity": null, "raman_active": true, "kinetic_energy": "O 88%"}, {"frequency_cm-1": 489, "symmetry": "Bu (⊥ b)", "relative_intensity": 3, "raman_active": false, "kinetic_energy": "O 89%"}, {"frequency_cm-1": 505, "symmetry": "Bg", "relative_intensity": null, "raman_active": true, "kinetic_energy": "O 96%", "motion": "stretches V–O"}, {"frequency_cm-1": 509, "symmetry": "Ag", "relative_intensity": null, "raman_active": true, "kinetic_energy": "O 83%"}, {"frequency_cm-1": 525, "symmetry": "Au (∥ b)", "relative_intensity": 61, "raman_active": false, "kinetic_energy": "O 84%, V 16%", "motion": "stretches V–O"}, {"frequency_cm-1": 526, "symmetry": "Bu (⊥ b)", "relative_intensity": 2, "raman_active": false, "kinetic_energy": "O 84%, V 16%"}, {"frequency_cm-1": 546, "symmetry": "Ag", "relative_intensity": null, "raman_active": true, "kinetic_energy": "O 99%"}, {"frequency_cm-1": 572, "symmetry": "Bu (⊥ b)", "relative_intensity": 8, "raman_active": false, "kinetic_energy": "O 76%, V 24%"}, {"frequency_cm-1": 599, "symmetry": "Bu (⊥ b)", "relative_intensity": 9, "raman_active": false, "kinetic_energy": "O 69%, V 30%"}, {"frequency_cm-1": 630, "symmetry": "Au (∥ b)", "relative_intensity": 1, "raman_active": false, "kinetic_energy": "O 98%", "motion": "stretches V–O"}, {"frequency_cm-1": 634, "symmetry": "Ag", "relative_intensity": null, "raman_active": true, "kinetic_energy": "O 65%, V 34%", "motion": "stretches V–O"}, {"frequency_cm-1": 667, "symmetry": "Bg", "relative_intensity": null, "raman_active": true, "kinetic_energy": "O 99%", "motion": "stretches V–O"}, {"frequency_cm-1": 723, "symmetry": "Ag", "relative_intensity": null, "raman_active": true, "kinetic_energy": "O 87%", "motion": "stretches V–O"}, {"frequency_cm-1": 729, "symmetry": "Bu (⊥ b)", "relative_intensity": 59, "raman_active": false, "kinetic_energy": "O 81%, V 19%", "motion": "stretches V–O"}, {"frequency_cm-1": 744, "symmetry": "Bg", "relative_intensity": null, "raman_active": true, "kinetic_energy": "O 97%", "motion": "stretches V–O"}, {"frequency_cm-1": 811, "symmetry": "Ag", "relative_intensity": null, "raman_active": true, "kinetic_energy": "O 74%, V 25%", "motion": "stretches V–O"}, {"frequency_cm-1": 834, "symmetry": "Bu (⊥ b)", "relative_intensity": 1, "raman_active": false, "kinetic_energy": "O 82%, V 17%", "motion": "stretches V–O"}, {"frequency_cm-1": 978, "symmetry": "Bu (⊥ b)", "relative_intensity": 34, "raman_active": false, "kinetic_energy": "O 75%, V 24%", "motion": "stretches V–O"}, {"frequency_cm-1": 993, "symmetry": "Ag", "relative_intensity": null, "raman_active": true, "kinetic_energy": "O 76%, V 24%", "motion": "stretches V–O"}, {"frequency_cm-1": 1007, "symmetry": "Bu (⊥ b)", "relative_intensity": 13, "raman_active": false, "kinetic_energy": "O 75%, V 25%", "motion": "stretches V–O"}, {"frequency_cm-1": 1014, "symmetry": "Ag", "relative_intensity": null, "raman_active": true, "kinetic_energy": "O 74%, V 25%", "motion": "stretches V–O"}, {"frequency_cm-1": 1049, "symmetry": "Bu (⊥ b)", "relative_intensity": 6, "raman_active": false, "kinetic_energy": "O 74%, V 26%", "motion": "stretches V–O"}, {"frequency_cm-1": 1063, "symmetry": "Ag", "relative_intensity": null, "raman_active": true, "kinetic_energy": "O 74%, V 26%", "motion": "stretches V–O"}]}, "ground_state": {"method": "r²SCAN", "program": "dft", "energy_above_hull_meV_per_atom": 0, "magnetic_order": "none"}, "notes_on_the_results": {"notes": ["The Born charges, as means over directions and each element's atoms, are 1.48 for Li, 5.12 for V and −2.10 for O. A line's dipole needn't follow from the mean Born charges, since their principal values run from 1.09 to 1.75 for Li, from 2.53 to 7.73 for V and from −6.12 to −0.52 for O.", "The polar mode at 9 cm⁻¹ is so soft that a small error in the forces would move it far.", "The lowest vibration at Γ, at 7i cm⁻¹, is too near zero to tell whether the crystal would distort."]}, "run_times": {"this_property": ["r²SCAN DFPT Γ-point phonons, permittivity and Born charges with their ground state (24 atoms, 60 k-points, further k-points of its own for the field's response): 47 s on 16 vCPUs (AMD EPYC).", "r²SCAN DFPT Γ-point phonons with their ground state (24 atoms, 210 k-points): 4.4 min on 16 vCPUs (AMD EPYC).", "Together these used 83 vCPU-minutes."]}}